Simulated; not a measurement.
{"formula": "Li3Pa3HfSe8", "space_group": "R-3m", "property": "magnetic ordering temperature, exchange couplings and magnons", "method": {"name": "r²SCAN fit to collinear orders' energies, with a classical Monte Carlo", "program": "The DFT code and UppASD 6.0.2", "known_error": "Our tests had too few crystals with such spins to give its error."}, "notes": ["The Curie–Weiss temperature is much rougher than an ordering temperature, and can have the wrong sign where couplings compete.", "With the same couplings, quantum spins S would have mean-field and Curie–Weiss temperatures (S + 1)/S times as large as these classical ones.", "The remaining notes are on the crystal's structure and ground state.", "Few compounds of Pa have been made, so a missing competing phase is likelier than usual.", "A partly filled 5f shell has several states in r²SCAN, and a calculation can end in one that is up to 0.1 eV per atom above the lowest, with another gap and another ranking of the magnetic orders.", "r²SCAN puts the filled 5f levels of protactinium too high and the empty ones too low, so the real gap may be much wider than r²SCAN's.", "The ground state's band edges weren't searched for again with spin–orbit coupling, so its gap with that may be too wide. The ground state's two gaps alone don't show whether spin–orbit coupling has inverted the bands.", "r²SCAN can choose the wrong magnetic order, or give one to a crystal that really has none."], "caution": "The crystal's structure or ground state is in some doubt; see the notes after the results.", "structure": {"cell": {"a": 7.982, "c": 20.028}, "sites": [["Li", "9d", 0.5, 0, 0.5], ["Pa", "9e", 0.5, 0, 0], ["Hf", "3a", 0, 0, 0], ["Se", "6c", 0, 0, 0.2437], ["Se", "18h", 0.1559, 0.8441, 0.0822]], "relaxed_in": "r²SCAN", "starting_structure": "a calculated one from the Alexandria database"}, "values": {"neel_temperature_K": null}, "ground_state": {"method": "r²SCAN", "program": "dft", "energy_above_hull_meV_per_atom": 34, "magnetic_order": "antiferromagnetic"}, "notes_on_the_results": {"notes": ["Because of the f moments of Pa, none of the figures below is given as a value.", "The couplings are from the energies of collinear orders, with the relaxed crystal held. 11 runs were made, in cells of up to 30 atoms, of which 2 are left out, for moments that changed their sizes or directions. The k-meshes have 60 to 125 points.", "They are fitted to E = −Σ J e·e over pairs of unit vectors, so a positive J favours parallel spins. There are 5 couplings, out to 8.0 Å, which take in those of longer bonds. Of the couplings, 1 is too small to tell from none, and taken as none. The fit misses the energies by 2.7 meV per spin, where those energies span 160 meV per spin. So large a misfit could hide weak couplings that matter, so the results are rough. The spins are Pa 2.0 μB, by the orders' net moments. In this method it is a metal, whose couplings can reach much further than these cells show, so the fit is rougher than an insulator's. Spin–orbit coupling is left out, and the functional describes the f moments of Pa badly, so what follows may be far from the truth.", "The chief couplings in meV, each with the first atom's number of such neighbours and how their spins lie: Pa–Pa +45.0 (4 at 3.99 Å, parallel), +6.9 (4 at 6.91 Å, parallel), −2.8 (4 at 7.06 Å, opposed), +9.4 (4 at 7.98 Å, parallel).", "All of one atom's couplings add up to: Pa +256 meV. In such a sum each counts as positive where it favours this order. In the model, parallel spins lie 11 meV per spin above this order, with the structure held.", "In the model this order is stable against every small turn, so no spiral, canting or other order lies lower.", "In a classical Monte Carlo (UppASD) it orders at 670 K, against 991 K in mean field. The Curie–Weiss temperature is +906 K.", "Magnons, by UppASD's linear spin-wave theory without anisotropy: their band is 345 meV wide, and long waves travel at 30 km/s in the fastest direction and 11 in the slowest. The higher magnons would be broadened by the electrons' spin flips.", "The remaining notes are on the crystal's structure and ground state.", "The ground state's moments on protactinium are the spins alone, without the orbital moments that spin–orbit coupling brings. The real moments on protactinium, and their order, may be quite different, or they may vanish."]}, "run_times": {"this_property": ["r²SCAN single point, 11 runs (spin-polarised): from 9 s (15 atoms, 5×5×5 k-mesh) to 6.9 min (30 atoms, 60 k-points) on 16 vCPUs, summing to 26 min.", "UppASD, classical Heisenberg Monte Carlo temperature scan with the model's ground state and spin waves (6 spins and 48 couplings per cell, supercells of some thousands of spins): 28 s on 16 vCPUs (AMD EPYC).", "Together these used 7.0 vCPU-hours."]}}